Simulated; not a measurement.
{"formula": "Ti2ZnSn", "space_group": "I4/mmm", "property": "plasma frequency and Fermi velocity", "method": {"name": "r²SCAN", "program": "The DFT code and BoltzTraP2 26.3.1", "known_error": "In our tests on 28 metals, its plasma frequencies missed the measured ones by 13% in the median and were mostly too high, most of all in the magnets Fe and FeSn, at 1.7 and 2.6 times the measured."}, "notes": ["BoltzTraP2 interpolated the bands from 657 irreducible k-points. The sums over the Fermi surface are at 300 K, without spin–orbit coupling. The plasma frequency is Drude's, unscreened. All electrons are taken to have one mean free path λ, which isn't calculated. Correlations that make electrons heavier are left out."], "values": {"plasma_frequency_eV": 4.13, "rms_fermi_velocity_1e5_m_per_s": 4.04, "resistivity_times_mean_free_path_1e-16_ohm_m2": 12.1, "lowest_plasma_frequency_eV": 3.81, "highest_plasma_frequency_eV": 4.29, "resistivity_times_mean_free_path_along_best_axis_1e-16_ohm_m2": 11.3, "resistivity_times_mean_free_path_along_worst_axis_1e-16_ohm_m2": 14.0}, "structure": {"cell": {"a": 4.054, "c": 8.283}, "sites": [["Ti", "4d", 0, 0.5, 0.25], ["Zn", "2a", 0, 0, 0], ["Sn", "2b", 0, 0, 0.5]], "relaxed_in": "r²SCAN", "starting_structure": "a calculated one from the Alexandria database"}, "ground_state": {"method": "r²SCAN", "program": "dft", "energy_above_hull_meV_per_atom": 66, "magnetic_order": "none"}, "notes_on_the_results": {"notes": ["The plasma frequency is 4.29 eV in the ab plane and 3.81 along c, with a root mean square of 4.13. On their own k-mesh, these sums have 0.68 states per eV and atom at the Fermi level.", "The resistivity times λ is 11.3 × 10⁻¹⁶ Ω m² in the ab plane and 14.0 along c, with a harmonic mean of 12.1."]}, "run_times": {"this_property": ["r²SCAN single point with band energies, 5 runs (4 atoms, 800 k-points): from 7 s (bands at 105 k-points) to 14 s (bands at 657 k-points) on 4 vCPUs (AMD EPYC), summing to 52 s.", "BoltzTraP2, band interpolation and Boltzmann transport, 3 runs (4 atoms, 5 bands): from 5 s (105 irreducible k-points) to 10 s (657 irreducible k-points) on 4 vCPUs (Intel Xeon), summing to 21 s.", "Together these used 4.9 vCPU-minutes."]}}